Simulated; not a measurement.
{"formula": "CrOCl", "space_group": "Pmmn", "property": "the bulk modulus, at the volume where the RPA's energy is least", "method": {"name": "the RPA on the bulk modulus, starting from the crystal as relaxed in r²SCAN+U+rVV10 (U = 1 eV on Cr)", "program": "VASP 6.6.1; our DFT code", "in_general": "Exact exchange plus correlation in the random-phase approximation (RPA), on r²SCAN's orbitals (usually PBEsol's with Na), at five volumes, without vibrations. The ground state's method gives the curve's shape. Against measurements listed by Goldzak et al. (2022) and Levämäki et al. (2014), it missed on average by 2% for seven simple insulators, 4% for ten nonmagnetic transition metals and 7% for five soft metals. r²SCAN missed by 3, 8 and 6%. VASP gives the exchange and correlation energies, or our DFT code for a soft metal, and the other repeats them only in a separate check. Our own scripts choose the cells, combine and extrapolate the runs, and fit the curve.", "caveats": ["The error is judged from the energies' scatter and their changes with the settings, and from the error of the volume, on which a modulus depends steeply. It leaves out the RPA's own error."]}, "notes": ["The error is judged from the energies' scatter and their changes with the settings, and from the error of the volume, on which a modulus depends steeply. It leaves out the RPA's own error. The calculations went as far as 64 k-points, with reduced cutoffs on the finest mesh."], "caution": "Some of these results are doubtful; see the notes after them.", "structure": {"origin_choice": 2, "cell": {"a": 3.19, "b": 3.858, "c": 7.706}, "sites": [["Cr", "2a", 0.25, 0.25, 0.1091], ["O", "2b", 0.25, 0.75, 0.0538], ["Cl", "2b", 0.25, 0.75, 0.6713]], "relaxed_in": "r²SCAN+U+rVV10 (U = 1 eV on Cr)", "starting_structure": "a calculated one from the Materials Project"}, "values": {"bulk_modulus_by_the_RPA_in_GPa": null}, "notes_on_the_results": {"notes": ["VASP calculated the energy by the RPA, with exact exchange, on r²SCAN's orbitals, at 14.30, 15.04, 15.81, 16.62 and 17.47 Å³ per atom. The cell's shape changes as it does under a slight pressure in r²SCAN+U+rVV10. At each volume, r²SCAN+U+rVV10 relaxed the atoms.", "Bulk modulus by the RPA: 27 ± 47 GPa, at zero pressure and without vibrations. That is at 15.95 Å³ per atom, where its energy is least.", "This result is too unsure to count as a result, since its error is over 15% of the modulus.", "From the same cells r²SCAN+U+rVV10 gives 31 GPa, at its own 15.81 Å³ per atom. The two methods' own moduli differ by no more than the error, so this doesn't settle which is the larger.", "Both methods' values here are for a cell whose shape is free, which is Reuss's bound. This crystal yields unevenly, so in r²SCAN+U+rVV10 Hill's mean, which a ground state's stiffness gives, is about 64% higher. That difference comes from the definition, and not from the method.", "At those volumes the RPA's energy lies 24, 5, 0, 2 and 7 meV per atom above the lowest of them, and r²SCAN+U+rVV10's figures are 22, 5, 0, 3 and 9.", "It was run with spin, in the magnetic order that it was relaxed in. r²SCAN's orbitals give it up to 2.7 μB on an atom at the smallest volume, and 2.7 at the largest.", "r²SCAN+U+rVV10's curve is scaled and tilted to fit the RPA's energies, which scatter about it by 0.4 meV per atom. The symmetry is kept, so nothing here tests whether the crystal is stable."]}, "run_times": {"this_calculation": ["Our DFT code, r²SCAN+U+rVV10 relaxation in a fixed cell, 10 runs (6 atoms, 384 k-points, spin-polarised): from 6 s (1 step) to 14 s (4 steps) on 16 vCPUs (AMD EPYC), summing to 1.7 min."]}}